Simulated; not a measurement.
{"formula": "MgIrZnSi", "space_group": "P6_3mc", "property": "Bader charges", "method": {"name": "r²SCAN, with Bader's analysis of the density", "program": "our DFT code", "known_error": "In our tests on over 100 crystals, our DFT code's and VASP's mean charges of an element differed by 0.01 e in the median, and by about 0.3 e at most, in perchlorates, where our DFT code's match a calculation with all the electrons."}, "notes": ["A Bader charge is not an oxidation state: in a salt it's usually smaller, and in an alloy it also counts how the atoms share the space.", "Our own script averages the atoms' charges, and gives any maximum of the density on a bond between two like atoms of a non-metal or metalloid to those atoms.", "Electrons between the atoms, as in an electride, count as an atom's unless the density has a maximum there.", "The values leave out spin–orbit coupling."], "values": {"mean_charges_e": {"Mg": 1.62, "Ir": -2.63, "Zn": 0.13, "Si": 0.88}, "mean_basin_volumes_Å3": {"Mg": 5.5, "Ir": 27.7, "Zn": 15.2, "Si": 13.5}}, "structure": {"cell": {"a": 4.101, "c": 8.492}, "sites": [["Mg", "2b", "1/3", "2/3", 0], ["Ir", "2b", "1/3", "2/3", 0.3255], ["Zn", "2b", "1/3", "2/3", 0.6554], ["Si", "2a", 0, 0, 0.3139]], "relaxed_in": "r²SCAN", "starting_structure": "a calculated one from the Open Quantum Materials Database"}, "ground_state": {"method": "r²SCAN", "program": "our DFT code", "energy_above_hull_meV_per_atom": 0, "magnetic_order": "none"}, "run_times": {"this_property": ["Our DFT code, r²SCAN single point with Bader charges (8 atoms, 864 k-points): 23 s on 4 vCPUs (AMD EPYC)."]}}